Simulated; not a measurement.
{"fragment": "RhO(acac)", "formula": "RhC5H7O3", "abbreviations": {"acac": "acetylacetonate, C5H7O2"}, "face": "Rh(100)", "about": "Part of a network of reactions for the thermal atomic layer deposition of Rh on itself. The slab was cut from the crystal at rev-vdW-DF2's lattice (a = 3.811 Å), and is 7.6 Å thick, with its lowest 60% of atoms held. In rev-vdW-DF2 its surface energy is 14% above that of the lowest face that was tried, (111). In rev-vdW-DF2's tests of this slab with Cl, CO and an adatom, a finer k-mesh than the energies' moved an energy of adsorption by up to 0.01 eV (0.6%), a wider cell (where the site was the same) by 0.007 eV (0.4%), and more held layers by 0.02 eV (1.1%), where the percentages are of those energies' mean size.", "method": "Plane-wave PAW DFT. rev-vdW-DF2 made the structures and vibrations, from starts that learned potentials proposed, and r²SCAN+rVV10, optB88-vdW and RPBE are single points on those structures. optB88-vdW is close kin to rev-vdW-DF2, so their agreement shows little, and RPBE has no dispersion, so it binds large fragments too weakly. A star marks what is adsorbed. Each fragment is alone in its cell on a clean face, where a film that grows is crowded and rough. Energies are electronic, with no zero-point energy unless they say so. The slab is Rh80, with its lowest 48 atoms held, in a cell of 1.16 nm² by 25 Å, with a dipole correction. Its k-mesh is 2×2 shifted for structures and 3×3 for energies, which are extrapolated from a Gaussian smearing of 0.2 eV. Each energy had a search for lower electronic states. rev-vdW-DF2's also tested for a magnet, and the other methods have spin only where it found one. Free molecules and solids were relaxed in rev-vdW-DF2 too, in cells and meshes of their own, and each method has one cutoff for them and the slab. Atoms count as bonded within 1.22 times the sum of their covalent radii plus 0.1 Å, and hollows of different stacking aren't told apart. Wavenumbers are with the slab held still, so by the reduced mass the stretch of a bond to one of its atoms is too low, by up to about half where that atom is much the lighter.", "search": "The learned potential PET-MAD relaxed 112 starts, which were made by docking it at random sites. It then tried 96 changes to the lowest. Another learned potential relaxed 144 more starts. DFT relaxed 5 of the proposed structures.", "known_errors": ["Against 9 binding energies of H, O and small molecules on Ru, Rh and Ir, derived from measurements, the mean absolute error was 0.33 eV (29% of the mean size) in rev-vdW-DF2, 0.49 (43%) in r²SCAN+rVV10, 0.33 (29%) in optB88-vdW and 0.29 (25%) in RPBE. In rev-vdW-DF2, all of them were too strong. RPBE's error is mostly that of NH₃ and two alkanes, which it binds too weakly or not at all. In rev-vdW-DF2, 7 differences between them of over 0.2 eV (0.61 on average) were 25% off, and 100% had the right sign. So rev-vdW-DF2 missed our pass mark (0.2 eV and 25%, with differences under 50% off and 85% right in sign). Trends between faces are barely tested. No measured case had a halogen, a precursor or a large ligand, or was on Mo or a compound.", "In all 26 whole reactions that were checked against tabulated enthalpies (of metal halides, carbonyls and RuO₄), all four methods put the way from the gaseous precursor to the film too far uphill, by a mean 1.6 to 1.9 eV a molecule (47% to 57% of the mean size). Their spread doesn't show this error, and how it's shared among the steps is unknown.", "A random 75 early fragments were searched again, about three times as hard and from another seed. In rev-vdW-DF2 that found a state over 0.1 eV lower (3% of a mean formation energy) in 6 of them, by at most 0.8 eV. The larger ones among them had had about 50 to 65 starts on PET-MAD, where later ones have 112."], "first_starts_that_became_something_else_on_PET-MAD": {"RhO(CH3C(O)CC(CH3)O)* + H*": 4, "Rh(CH3C(O)CC(CH3)O)* + H* + O*": 1, "Rh(acac)* + O*": 1, "RhHO(CH3C(O)CC(CH3)O)*": 1}, "formation_energy_eV": {"reaction": "Rh(solid) + 5 CH4(g) + 3 H2O(g) → RhO(acac)* + 9.5 H2(g)", "rev-vdW-DF2": 4.6, "r²SCAN+rVV10": 4.8, "optB88-vdW": 4.35, "RPBE": 7.5, "range": "3.15 eV, 59% of their mean size (0.45 eV without RPBE)", "signs": "agree"}, "in_rev-vdW-DF2": {"bonded": "Rh to 4 Rh; C to 1 Rh (×2); O to 2 Rh (×2)", "bonds_to_the_slab_Å": {"Rh1–Rh(s)": [2.55, 2.6, 2.7, 2.73], "C8–Rh(s)": [2.17], "C10–Rh(s)": [2.19], "O15–Rh(s)": [2.08, 2.12], "O16–Rh(s)": [1.99, 1.99]}, "own_bonds_Å": {"C2–C6": 1.5, "Rh1–O7": 2.04, "C6–O7": 1.28, "C6–C8": 1.45, "C8–C10": 1.49, "C10–C11": 1.52, "C10–O15": 1.39, "Rh1–O16": 1.94}, "bader_charge_e": -1.05, "bader_charges_e": {"Rh1": 0.47, "C2": 0.01, "C6": 0.77, "O7": -1.1, "C8": -0.12, "C10": 0.44, "C11": 0.02, "O15": -0.96, "O16": -0.79}, "work_function_eV": {"clean": 5.37, "with_it": 4.58}, "d_band_centre_of_the_bonded_atoms_when_clean_eV": -1.69, "largest_move_of_a_slab_atom_Å": 0.23, "wavenumbers_cm-1": "78 86 110 128 142 146 161 181 202 219 234 257 298 334 381 415 423 438 512 514 535 573 611 746 830 916 938 975 989 996 1076 1152 1167 1330 1338 1345 1392 1403 1414 1422 1440 2900 2932 2935 2961 3001 3014 3041", "poses_and_their_eV_above_it_on_the_structures_mesh": [["Rh to 4 Rh; C to 1 Rh (×2); O to 2 Rh (×2)", 0.0], ["Rh to 4 Rh; C to 1 Rh (×2); O to 1 Rh (×2); C to 2 Rh; O to 2 Rh", 0.11], ["Rh to 4 Rh; C to 1 Rh (×2); O to 2 Rh (×2)", 0.14], ["Rh to 4 Rh; C to 1 Rh (×2); O to 1 Rh; O to 2 Rh", 0.21]], "structure_Å": "Rh1 0.00 0.00 1.84; C2 -0.39 4.09 3.37; H3 -1.47 4.05 3.18; H4 -0.24 3.98 4.46; H5 0.01 5.07 3.06; C6 0.31 2.96 2.67; O7 -0.29 1.83 2.69; C8 1.62 3.17 2.11; H9 2.12 4.09 2.46; C10 2.54 2.01 1.94; C11 2.68 1.01 3.09; H12 3.19 1.52 3.93; H13 3.29 0.15 2.77; H14 1.71 0.64 3.45; O15 3.82 2.41 1.57; O16 0.05 -1.91 1.51; Rh(s) 1.46 -1.57 0.14; Rh(s) 1.56 1.22 0.16; Rh(s) -1.35 -1.60 0.13; Rh(s) -1.31 1.18 -0.01; Rh(s) 1.37 3.84 0.06; Rh(s) 4.11 3.87 0.06; Rh(s) 4.19 1.07 0.02"}, "run_times": ["a search for a fragment's poses with the learned potential PET-MAD (96 atoms): 2,401 s on 16 vCPUs (Intel Xeon).", "relaxations with a learned potential, and not DFT (96 atoms): 29 s on one shared H100.", "rev-vdW-DF2 relaxation of a slab, 6 runs (80 to 96 atoms): 67 to 954 s each on 16 vCPUs (AMD EPYC, Intel Xeon).", "rev-vdW-DF2 single point on a slab, with a search for lower electronic states, 3 runs (80 to 96 atoms): 36 to 907 s each on 16 vCPUs (AMD EPYC, Intel Xeon).", "r²SCAN+rVV10 single point on a slab, with a search for lower electronic states, 2 runs (80 to 96 atoms): 157 to 344 s each on 16 vCPUs (AMD EPYC).", "optB88-vdW single point on a slab, with a search for lower electronic states, 2 runs (80 to 96 atoms): 129 to 624 s each on 16 vCPUs (Intel Xeon).", "RPBE single point on a slab, with a search for lower electronic states, 2 runs (80 to 96 atoms): 153 to 171 s each on 16 vCPUs (Intel Xeon).", "rev-vdW-DF2 force constants of an adsorbate by finite differences in the DFT code, 3 runs (96 atoms): 553 to 1,105 s each on 16 vCPUs (AMD EPYC)."]}